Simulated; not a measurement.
{"formula": "NiSiO3", "space_group": "C2/c", "property": "band gap and magnetic moments under pressure", "method": {"name": "r²SCAN+U (U = 2.4 eV on Ni), from cells of slightly less and more volume with the shape and atoms relaxed, at 0 K", "program": "dft", "known_error": "In our tests of r²SCAN on nine mostly stiff crystals without moments, the gap's dE/d ln V was on average 1.0 eV from the measured one and its dE/dP 7 meV per GPa, though a soft crystal's error per GPa can be many times that, and those tests say nothing of a magnet's slopes."}, "notes": ["The remaining notes are on the crystal's structure and ground state.", "In our tests on oxides of divalent Mn or Ni, the gap in r²SCAN with a U was mostly too narrow, by up to 1.8 eV.", "r²SCAN+U can choose the wrong magnetic order, or give one to a crystal that really has none."], "structure": {"cell": {"a": 10.001, "b": 8.779, "c": 5.296, "beta": 112.58}, "sites": [["Ni", "4e", 0, 0.0949, 0.25], ["Ni", "4e", 0, 0.7449, 0.25], ["Si", "8f", 0.2063, 0.4099, 0.2017], ["O", "8f", 0.1177, 0.0913, 0.6648], ["O", "8f", 0.123, 0.2506, 0.1537], ["O", "8f", 0.1512, 0.475, 0.8856]], "relaxed_in": "r²SCAN+U (U = 2.4 eV on Ni)", "starting_structure": "a calculated one from the Open Quantum Materials Database"}, "values": {"gap_slope_with_pressure_meV_per_GPa": 21.3, "gap_slope_with_log_volume_eV": -2.62, "least_direct_gap_slope_with_log_volume_eV": -2.33, "log_moment_slope_with_log_volume": 0.0, "hydrostatic_bulk_modulus_GPa": 123}, "ground_state": {"method": "r²SCAN+U", "program": "dft", "energy_above_hull_meV_per_atom": 22, "band_gap_eV": 3.64, "magnetic_order": "antiferromagnetic"}, "notes_on_the_results": {"notes": ["With 2% less and more volume (steps of 0.02 in ln V), and the shape and atoms relaxed, in the same magnetic order, the pressure changes by +2.66 and −2.27 GPa, which is a bulk modulus of 123 GPa. Each 1% of volume changes a by 0.18%, b by 0.46% and c by 0.36%, and the angles too.", "The r²SCAN+U gap changes by +50 meV when squeezed and by −55 meV when stretched, so dE/d ln V is −2.62 eV and dE/dP is 21.3 meV per GPa.", "The least direct gap changes by +46 meV when squeezed and by −48 meV when stretched, so its dE/d ln V is −2.33 eV and its dE/dP is 18.9 meV per GPa.", "The integral of the spin density's size, which is 0.40 μB per atom, changes by +0.01% when squeezed and by 0.00% when stretched, so d ln m/d ln V is 0.00."]}, "run_times": {"this_property": ["r²SCAN+U relaxation in a fixed cell, 9 runs (40 atoms, 96 k-points, spin-polarised): from 66 s (3 steps) to 2.0 min (6 steps) on 16 vCPUs (AMD EPYC), summing to 13 min.", "r²SCAN+U single point with band energies, 3 runs (40 atoms, 96 k-points, bands at 57 k-points, spin-polarised): 55 to 76 s each on 16 vCPUs (AMD EPYC), summing to 3.3 min.", "Together these used 4.3 vCPU-hours."]}}